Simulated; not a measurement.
{"material": "HfO2 with Sc on 6.25% of the cation sites, compensating vacancies on 1.56% of the O sites and uncompensated vacancies on 3.12% of the O sites, stress-free", "series": ["HfO2 with 2 Sc on cation sites, 1 anion vacancy and n uncompensated anion vacancies, in a cell of 32 formula units, stress-free: the number n changes", "Fluorite oxides with 2 Sc on cation sites, 1 anion vacancy and 2 uncompensated anion vacancies, in a cell of 32 formula units, stress-free: the host changes", "HfO2 with 2 X on cation sites, 1 anion vacancy and 2 uncompensated anion vacancies, in a cell of 32 formula units, stress-free: the element X changes"], "method": "Plane-wave PAW DFT in our DFT code, with static nuclei, in a neutral periodic cell of 32 formula units, Hf30Sc2O61. Structures were searched with the learned potential PET-MAD, which also proposed the steps, and relaxed on r²SCAN+rVV10's forces at the k-point (¼, ¼, ¼). Values in r²SCAN, PBEsol and LDA are each relaxed again in that functional, on its own lattice, and HSE06's are single points on the r²SCAN+rVV10 structures. Energies, gaps and charges are taken on four k-points that include Γ, after a search for lower electronic states, which also tries spin in the main method, and in the others if the gap is narrow. A gap is between the last filled and the first empty level there, a defect's included. The smooth cutoff is centred at 570 eV, or 510 eV in HSE06. The cell's edges are free and its angles held, but for the monoclinic phase's own. The polar phase's long axis is a, its polar and spacer layers alternate along b, and its polar axis is c. Space groups are those of the pure oxides. Each phase was tested for a plateau by relaxing its atoms further, towards 0.001 eV/Å, and then its cell if they moved, and any fall of over 0.5 meV per formula unit was kept. The cations are in one fixed quasi-random arrangement. Coordinations are Hoppe's effective ones, with their weighted bond lengths. PET-MAD tried each compensating vacancy or guest anion on each site in turn, separately in each stress-free phase. Uncompensated vacancies were put in one at a time, and r²SCAN+rVV10 tried each on every distinct site of each stress-free phase. The search for the tetragonal phase leans against forms in which Hf and Zr lose their eighth bond, and of two searches for a sevenfold phase, one that keeps it whole is preferred to one that half collapses. Two cells' levels are lined up by the mean electrostatic potential at their O atoms. There is no vibrational, surface or interface energy.", "known_errors": ["The checks against measurements give mean differences, for r²SCAN+rVV10 unless another method is named. Our marks were set beforehand. A value's is in brackets, and changes between compositions or stresses have to be within 50% of their size, with 80% going the right way.", "The polar phase's lattice constants, against measured ones of HfO2 with Ce, Y or Zr and of ZrO2: 0.6% off on 16 values (mark 1%). This met our marks.", "The HSE06 gap, against a film of Hf0.5Zr0.5O2: 6% too high on 1 value (mark 10%). This met our marks.", "The tetragonal phase's energy over the monoclinic's at 0 K, against the heats of that change in hot HfO2 and ZrO2: 28% too high on 2 values (mark 30%); the change is 98% off. This missed our marks.", "Whether the dopants with which one lab found a high remanent polarisation (Y, La, Sr, Ba, Nd, Sm and Er) favour polar over monoclinic HfO2, at 6.25%, more than those with a low one (Al, Ga, In, Mg, Co and Ni): 42 of 42 pairs go the right way. This met our marks. The order within either group wasn't tested.", "Which way HfO2's phases move with more Y, Sr, Ba, Mg or Ce, against experiment: 5 of 6 go the right way. This met our marks. The wrong one is Mg's.", "Other dopants weren't checked, nor the effects of vacancies or strain.", "VASP's r²SCAN+rVV10 differs by 6% on 23 energies (of 36 meV per formula unit on average).", "In undoped crystals, on 33 energies (of 47 meV per formula unit on average), the differences from the RPA are 6% for r²SCAN+rVV10, 33% for r²SCAN, 13% for PBEsol, 35% for LDA and 50% for HSE06.", "A doped cell's stress-free phases are searched twice, the second time harder. So a lower form may remain.", "Another quasi-random arrangement of the dopants changed 84 energies between phases by 24% on average, and 28 meV per formula unit at most."], "doubts": ["Some of these results are doubtful; see the notes after them."], "energy_over_the_polar_phase_meV_per_formula_unit": {"monoclinic (P2₁/c)": {"r²SCAN+rVV10": -33.6, "r²SCAN": -49.3, "PBEsol": -47.6, "LDA": -37.6, "HSE06": -57.6, "methods_agree_on_the_sign": "yes"}, "antipolar orthorhombic (Pbca)": {"r²SCAN+rVV10": -15.4, "r²SCAN": -11.3, "PBEsol": -13.4, "LDA": -16.2, "HSE06": -8.1, "methods_agree_on_the_sign": "yes"}, "tetragonal (P4₂/nmc)": {"r²SCAN+rVV10": 36.6, "r²SCAN": 37.8, "PBEsol": 33.7, "LDA": 28.2, "HSE06": 35.2, "methods_agree_on_the_sign": "yes"}, "non-polar orthorhombic (Pbcn)": {"r²SCAN+rVV10": 96.2, "r²SCAN": 56.0, "PBEsol": 93.4, "HSE06": 34.5, "methods_agree_on_the_sign": "yes among these, but there is no value in LDA"}}, "lowest_of_these": {"r²SCAN+rVV10": "monoclinic", "r²SCAN": "monoclinic", "PBEsol": "monoclinic", "LDA": "monoclinic", "HSE06": "monoclinic"}, "changes": {"from": "HfO2 with Sc on 6.25% of the cation sites and compensating vacancies on 1.56% of the O sites, stress-free", "the monoclinic (P2₁/c) phase's energy over the polar phase's, in meV per formula unit": {"r²SCAN+rVV10": 11.9, "r²SCAN": 12.8, "PBEsol": 13.0, "LDA": 12.1, "HSE06": 12.8, "methods_agree_on_the_sign": "yes"}, "the antipolar orthorhombic (Pbca) phase's energy over the polar phase's, in meV per formula unit": {"r²SCAN+rVV10": 0.3, "r²SCAN": 1.1, "PBEsol": -0.4, "LDA": -1.4, "HSE06": 1.7, "methods_agree_on_the_sign": "too close to tell"}, "the tetragonal (P4₂/nmc) phase's energy over the polar phase's, in meV per formula unit": {"r²SCAN+rVV10": -20.2, "r²SCAN": -14.4, "PBEsol": -19.8, "LDA": -15.3, "HSE06": -20.2, "methods_agree_on_the_sign": "yes", "note": "The other case's record lists a doubt on this."}, "the non-polar orthorhombic (Pbcn) phase's energy over the polar phase's, in meV per formula unit": {"r²SCAN+rVV10": 12.8, "r²SCAN": 15.6, "PBEsol": 15.1, "HSE06": 16.9, "methods_agree_on_the_sign": "yes among these, but there is no value in LDA", "note": "The other case's record lists a doubt on this."}, "the polar phase's gap, in eV": {"r²SCAN+rVV10": -2.38, "r²SCAN": -2.41, "PBEsol": -2.25, "LDA": -2.29, "HSE06": -2.93, "methods_agree_on_the_sign": "yes"}, "the polar phase's last filled and first empty levels, in eV": {"HSE06": [2.9, -0.04]}}, "phases": {"polar orthorhombic (Pca2₁)": {"search": "The last vacancy had 62 distinct sites, and r²SCAN+rVV10 refined 6.", "r²SCAN+rVV10": {"a_b_c_A": [5.223, 5.013, 5.04], "volume_per_cation_site_A3": 32.99, "by_element": {"Sc": {"coordination": 6.2, "bond_A": 2.133, "bader_charge_e": 2.11}, "Hf": {"coordination": 6.5, "bond_A": 2.124, "bader_charge_e": 2.64}, "O": {"coordination": 3.4, "bond_A": 2.124, "bader_charge_e": -1.37}}, "mean_anion_shifts_from_fluorite_A": {"tetragonal_along_a": 0.353, "polar_along_c": 0.279, "antipolar_along_c": 0.283}, "rms_shift_from_the_pure_phase_A": 0.08}, "r²SCAN": {"a_b_c_A": [5.238, 5.025, 5.056]}, "PBEsol": {"a_b_c_A": [5.219, 5.012, 5.037]}, "LDA": {"a_b_c_A": [5.173, 4.971, 4.992]}, "gap_eV": {"r²SCAN+rVV10": 1.52, "r²SCAN": 1.58, "PBEsol": 1.27, "LDA": 1.17, "HSE06": 2.13}, "lowest_sites_found": [{"what": "anion vacancy", "bonded_sites": ["Hf", "Hf", "Hf", "Hf"], "nearest_dopant_A": 4.0, "nearest_vacancy_A": 3.9}, {"what": "anion vacancy", "bonded_sites": ["Hf", "Hf", "Sc"], "nearest_dopant_A": 2.0, "nearest_vacancy_A": 3.9}, {"what": "anion vacancy", "bonded_sites": ["Hf", "Hf", "Hf", "Hf"], "nearest_dopant_A": 5.6, "nearest_vacancy_A": 4.2}]}, "monoclinic (P2₁/c)": {"search": "The last vacancy had 62 distinct sites, and r²SCAN+rVV10 refined 6.", "r²SCAN+rVV10": {"a_b_c_A": [5.25, 5.093, 5.169], "angles_deg": [90.0, 90.0, 99.2], "volume_per_cation_site_A3": 34.12, "by_element": {"Sc": {"coordination": 6.1, "bond_A": 2.122, "bader_charge_e": 2.11}, "Hf": {"coordination": 6.5, "bond_A": 2.121, "bader_charge_e": 2.63}, "O": {"coordination": 3.4, "bond_A": 2.122, "bader_charge_e": -1.36}}}, "r²SCAN": {"a_b_c_A": [5.277, 5.114, 5.172], "angles_deg": [90.0, 90.0, 99.3]}, "PBEsol": {"a_b_c_A": [5.254, 5.096, 5.166], "angles_deg": [90.0, 90.0, 99.4]}, "LDA": {"a_b_c_A": [5.2, 5.048, 5.13], "angles_deg": [90.0, 90.0, 99.4]}, "gap_eV": {"r²SCAN+rVV10": 1.05, "r²SCAN": 1.07, "PBEsol": 0.85, "LDA": 0.76, "HSE06": 1.6}, "last_filled_and_first_empty_levels'_shifts_from_the_polar_phase_eV": {"HSE06": [0.67, 0.15]}, "lowest_sites_found": [{"what": "anion vacancy", "bonded_sites": ["Hf", "Hf", "Sc"], "nearest_dopant_A": 2.1, "nearest_vacancy_A": 4.2}, {"what": "anion vacancy", "bonded_sites": ["Hf", "Hf", "Hf", "Hf"], "nearest_dopant_A": 5.9, "nearest_vacancy_A": 2.5}, {"what": "anion vacancy", "bonded_sites": ["Hf", "Hf", "Hf"], "nearest_dopant_A": 5.4, "nearest_vacancy_A": 2.5}]}, "antipolar orthorhombic (Pbca)": {"search": "The last vacancy had 62 distinct sites, and r²SCAN+rVV10 refined 6.", "r²SCAN+rVV10": {"a_b_c_A": [5.208, 4.99, 5.039], "volume_per_cation_site_A3": 32.73, "by_element": {"Sc": {"coordination": 5.9, "bond_A": 2.126, "bader_charge_e": 2.08}, "Hf": {"coordination": 6.5, "bond_A": 2.127, "bader_charge_e": 2.65}, "O": {"coordination": 3.4, "bond_A": 2.127, "bader_charge_e": -1.37}}}, "r²SCAN": {"a_b_c_A": [5.218, 5.005, 5.055]}, "PBEsol": {"a_b_c_A": [5.206, 4.988, 5.036]}, "LDA": {"a_b_c_A": [5.165, 4.945, 4.99]}, "gap_eV": {"r²SCAN+rVV10": 1.48, "r²SCAN": 1.54, "PBEsol": 1.23, "LDA": 1.15, "HSE06": 2.02}, "last_filled_and_first_empty_levels'_shifts_from_the_polar_phase_eV": {"HSE06": [-0.01, -0.11]}, "lowest_sites_found": [{"what": "anion vacancy", "bonded_sites": ["Hf", "Hf", "Hf", "Sc"], "nearest_dopant_A": 2.2, "nearest_vacancy_A": 4.2}, {"what": "anion vacancy", "bonded_sites": ["Hf", "Hf", "Hf", "Hf"], "nearest_dopant_A": 5.6, "nearest_vacancy_A": 4.2}, {"what": "anion vacancy", "bonded_sites": ["Hf", "Hf", "Sc"], "nearest_dopant_A": 2.0, "nearest_vacancy_A": 4.2}]}, "tetragonal (P4₂/nmc)": {"search": "The last vacancy had 62 distinct sites, and r²SCAN+rVV10 refined 6.", "r²SCAN+rVV10": {"a_b_c_A": [5.137, 5.077, 5.042], "volume_per_cation_site_A3": 32.87, "by_element": {"Sc": {"coordination": 5.6, "bond_A": 2.172, "bader_charge_e": 1.98}, "Hf": {"coordination": 6.5, "bond_A": 2.131, "bader_charge_e": 2.66}, "O": {"coordination": 3.4, "bond_A": 2.134, "bader_charge_e": -1.37}}, "rms_shift_from_the_pure_phase_A": 0.29, "share_of_Hf_and_Zr_with_eight_bonds_of_those_that_vacancies_allow": 0.43}, "r²SCAN": {"a_b_c_A": [5.157, 5.092, 5.054]}, "PBEsol": {"a_b_c_A": [5.129, 5.081, 5.04]}, "LDA": {"a_b_c_A": [5.074, 5.035, 4.997]}, "gap_eV": {"r²SCAN+rVV10": 1.41, "r²SCAN": 1.44, "PBEsol": 1.09, "LDA": 0.99, "HSE06": 2.07}, "last_filled_and_first_empty_levels'_shifts_from_the_polar_phase_eV": {"HSE06": [0.52, 0.46]}, "lowest_sites_found": [{"what": "anion vacancy", "bonded_sites": ["Hf", "Hf", "Hf", "Sc"], "nearest_dopant_A": 2.1, "nearest_vacancy_A": 3.6}, {"what": "anion vacancy", "bonded_sites": ["Hf", "Hf", "Hf", "Sc"], "nearest_dopant_A": 2.1, "nearest_vacancy_A": 3.6}, {"what": "anion vacancy", "bonded_sites": ["Hf", "Hf", "Hf", "Hf"], "nearest_dopant_A": 4.0, "nearest_vacancy_A": 5.2}]}, "non-polar orthorhombic (Pbcn)": {"search": "The last vacancy had 62 distinct sites, and r²SCAN+rVV10 refined 6.", "r²SCAN+rVV10": {"a_b_c_A": [5.649, 4.92, 5.184], "volume_per_cation_site_A3": 36.02, "by_element": {"Sc": {"coordination": 5.4, "bond_A": 2.081, "bader_charge_e": 2.12}, "Hf": {"coordination": 5.6, "bond_A": 2.077, "bader_charge_e": 2.65}, "O": {"coordination": 2.9, "bond_A": 2.078, "bader_charge_e": -1.37}}}, "r²SCAN": {"a_b_c_A": [5.711, 4.905, 5.216]}, "PBEsol": {"a_b_c_A": [5.658, 4.918, 5.183]}, "gap_eV": {"r²SCAN+rVV10": 1.59, "r²SCAN": 1.52, "PBEsol": 1.33, "HSE06": 2.07}, "last_filled_and_first_empty_levels'_shifts_from_the_polar_phase_eV": {"HSE06": [-0.11, -0.17]}, "lowest_sites_found": [{"what": "anion vacancy", "bonded_sites": ["Hf", "Hf", "Hf"], "nearest_dopant_A": 3.9, "nearest_vacancy_A": 4.0}, {"what": "anion vacancy", "bonded_sites": ["Hf", "Hf", "Sc"], "nearest_dopant_A": 2.0, "nearest_vacancy_A": 4.0}, {"what": "anion vacancy", "bonded_sites": ["Hf", "Hf", "Hf"], "nearest_dopant_A": 5.6, "nearest_vacancy_A": 4.2}]}}, "r²SCAN+rVV10_structure_of_the_polar_phase": {"cell_A": [[10.445, 0.0, 0.0], [0.0, 10.026, 0.0], [0.0, 0.0, 10.081]], "fractional_positions": {"Sc": "0.0160 0.0064 0.0025; 0.2240 0.5272 0.2584", "Hf": "0.0170 0.0095 0.4992; 0.9865 0.2427 0.2452; 0.9824 0.2401 0.7508; 0.0197 0.5083 0.0012; 0.0160 0.5090 0.5008; 0.9823 0.7430 0.2481; 0.9831 0.7432 0.7519; 0.2314 0.0107 0.2482; 0.2330 0.0092 0.7508; 0.2619 0.2306 0.9809; 0.2641 0.2431 0.4999; 0.2326 0.5092 0.7489; 0.2643 0.7420 0.9988; 0.2660 0.7435 0.5019; 0.5182 0.0051 0.0071; 0.5156 0.0059 0.5004; 0.5033 0.2307 0.2642; 0.4823 0.2420 0.7497; 0.5134 0.5074 0.9984; 0.5133 0.5106 0.4979; 0.4810 0.7380 0.2490; 0.4836 0.7414 0.7494; 0.7392 0.0067 0.2512; 0.7324 0.0090 0.7499; 0.7682 0.2408 0.0003; 0.7696 0.2431 0.5009; 0.7319 0.5092 0.2472; 0.7329 0.5096 0.7496; 0.7682 0.7402 0.9976; 0.7664 0.7423 0.4999", "O": "0.1388 0.1493 0.1246; 0.1176 0.1474 0.3739; 0.1321 0.1462 0.6235; 0.1159 0.1444 0.8710; 0.0802 0.4076 0.1771; 0.1833 0.4113 0.4329; 0.0644 0.4112 0.6814; 0.1847 0.4096 0.9282; 0.1272 0.6542 0.1243; 0.1149 0.6499 0.3770; 0.1328 0.6457 0.6256; 0.1177 0.6444 0.8748; 0.0659 0.9144 0.1897; 0.1869 0.9149 0.4324; 0.0659 0.9113 0.6792; 0.1878 0.9125 0.9303; 0.3847 0.1312 0.1200; 0.3727 0.1053 0.3733; 0.3828 0.1033 0.6312; 0.4298 0.3405 0.4214; 0.3161 0.3408 0.6774; 0.4272 0.3365 0.9311; 0.3785 0.6014 0.1249; 0.3671 0.6083 0.3767; 0.3827 0.6050 0.6249; 0.3672 0.6060 0.8744; 0.3199 0.8454 0.1764; 0.4349 0.8381 0.4309; 0.3165 0.8390 0.6815; 0.4339 0.8433 0.9286; 0.6398 0.1439 0.1326; 0.6325 0.1456 0.6193; 0.6069 0.1408 0.8768; 0.5579 0.4062 0.1777; 0.6756 0.4008 0.4207; 0.5644 0.4106 0.6773; 0.6798 0.4073 0.9277; 0.6297 0.6432 0.1235; 0.6170 0.6445 0.3744; 0.6321 0.6440 0.6228; 0.6171 0.6450 0.8741; 0.5652 0.9119 0.1854; 0.6847 0.9164 0.4335; 0.5667 0.9097 0.6811; 0.6837 0.9114 0.9337; 0.8851 0.1068 0.1251; 0.8647 0.1086 0.3748; 0.8831 0.1044 0.6243; 0.8602 0.1101 0.8719; 0.8190 0.3431 0.1782; 0.9337 0.3419 0.4280; 0.8157 0.3414 0.6784; 0.9338 0.3401 0.9315; 0.8816 0.6025 0.1244; 0.8644 0.6044 0.3744; 0.8820 0.6070 0.6243; 0.8671 0.6022 0.8741; 0.8136 0.8359 0.1809; 0.9322 0.8412 0.4309; 0.8147 0.8396 0.6819; 0.9331 0.8372 0.9307"}}, "notes_on_the_results": {"doubts": ["The cell that is listed as tetragonal is so only on average. It has distorted with the cell's own period, and only 43% of the Hf and Zr that could have eight bonds keep them. An undistorted tetragonal phase would lie higher.", "In LDA, the Pbcn phase relaxed to a structure nearer to the polar phase. It ended 0.07 Å rms from the pure polar phase, with 0 atoms over 0.7 Å from its sites, and 5% of the way to another variant of it."]}, "run_times": ["one phase's search with PET-MAD, and its r²SCAN+rVV10 relaxations in our DFT code, 5 runs (95 atoms): 493 to 1,087 s each on 4 vCPUs (AMD EPYC).", "one phase's search with PET-MAD, and its r²SCAN+rVV10 relaxations in our DFT code, 5 runs (95 atoms): 920 to 1,996 s each on 8 vCPUs (AMD EPYC).", "r²SCAN+rVV10 single points in our DFT code with a vacancy on each distinct site, and relaxations with steps from PET-MAD, 10 runs (93 to 94 atoms): 1,690 to 3,609 s each on 8 vCPUs (AMD EPYC).", "tighter r²SCAN+rVV10 relaxations of the phases in our DFT code, 5 runs (93 atoms): 49 to 248 s each on 8 vCPUs (AMD EPYC, Intel Xeon).", "r²SCAN+rVV10 single points in our DFT code, with a search for lower electronic states and Bader charges (93 atoms): 5,927 s on 16 vCPUs (Intel Xeon).", "the phases, bands and saddle relaxed again in r²SCAN, in our DFT code, with steps from PET-MAD (93 atoms): 6,760 s on 8 vCPUs (AMD EPYC).", "tighter r²SCAN relaxations of the phases in our DFT code (93 atoms): 287 s on 8 vCPUs (AMD EPYC).", "r²SCAN single points in our DFT code, with a search for lower electronic states (93 atoms): 618 s on 8 vCPUs (AMD EPYC).", "the phases, bands and saddle relaxed again in PBEsol, in our DFT code, with steps from PET-MAD (93 atoms): 5,510 s on 8 vCPUs (Intel Xeon).", "tighter PBEsol relaxations of the phases in our DFT code (93 atoms): 566 s on 8 vCPUs (Intel Xeon).", "PBEsol single points in our DFT code, with a search for lower electronic states (93 atoms): 177 s on 8 vCPUs (AMD EPYC).", "the phases, bands and saddle relaxed again in LDA, in our DFT code, with steps from PET-MAD (93 atoms): 3,731 s on 8 vCPUs (Intel Xeon).", "tighter LDA relaxations of the phases in our DFT code (93 atoms): 266 s on 8 vCPUs (Intel Xeon).", "LDA single points in our DFT code, with a search for lower electronic states (93 atoms): 455 s on 8 vCPUs (Intel Xeon).", "HSE06 single points in our DFT code, with a search for lower electronic states (93 atoms): 315 s on one H100."]}